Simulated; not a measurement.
{"formula": "GaNpSn2Br8", "space_group": "P2/m", "property": "band gap", "method": {"name": "HSE06, without phonons or spin–orbit coupling", "program": "dft", "known_error": "We have no test on such magnets, and in our tests on four magnetic dioxides of actinides HSE06 missed the measured gap by 0.3 eV on average."}, "notes": ["Whether the gap is direct is judged in the zone of the magnetic cell, which is twice as large as the crystal's primitive cell and folds its bands.", "Spin–orbit coupling, which is left out, splits a partly filled f shell, and may change this gap markedly.", "The remaining notes are on the crystal's structure and ground state.", "A partly filled 5f shell has several states in r²SCAN, and a calculation can end in one that is up to 0.1 eV per atom above the lowest, with another gap and another ranking of the magnetic orders.", "The ground state's moments on neptunium are the spins alone, without the orbital moments that spin–orbit coupling brings. The real moments on neptunium, and their order, may be quite different, or they may vanish.", "r²SCAN puts the filled 5f levels of neptunium too high and the empty ones too low, so the real gap may be much wider than r²SCAN's, as it was by 1.5 to 2 eV in our tests of three dioxides.", "r²SCAN+rVV10 can choose the wrong magnetic order, or give one to a crystal that really has none."], "caution": "The crystal's structure or ground state is in some doubt; see the notes after the results.", "structure": {"cell": {"a": 6.792, "b": 8.742, "c": 7.021, "beta": 90.92}, "sites": [["Ga", "1a", 0, 0, 0], ["Np", "1b", 0, 0.5, 0], ["Sn", "2l", 0.5, 0.2426, 0.5], ["Br", "2m", 0.2583, 0, 0.6419], ["Br", "2n", 0.2332, 0.5, 0.6588], ["Br", "4o", 0.256, 0.261, 0.1448]], "relaxed_in": "r²SCAN+rVV10", "starting_structure": "a calculated one from the Alexandria database"}, "values": {"band_gap_eV": 2.66, "gap_type": "indirect", "least_direct_gap_eV": 2.95, "band_gap_with_spin_orbit_eV": null}, "ground_state": {"method": "r²SCAN+rVV10", "program": "dft", "energy_above_hull_meV_per_atom": 90, "band_gap_eV": 1.83, "band_gap_with_spin_orbit_eV": 1.62, "magnetic_order": "antiferromagnetic"}, "notes_on_the_results": {"notes": ["HSE06 with spin–orbit coupling isn't set up here for magnets. The change that the coupling makes in r²SCAN+rVV10 would leave a gap of 2.44 eV, but what it does to this partly filled shell there needn't hold in HSE06.", "The remaining notes are on the crystal's structure and ground state.", "Against the structure on which the magnetic orders were first compared, the lowest one's relaxation strains the crystal by up to 1.4%."]}, "run_times": {"this_property": ["HSE06 single point with band energies, 2 runs (24 atoms, 12 k-points, bands at 6 k-points, spin-polarised): 16 to 19 min each on 32 vCPUs (Intel Xeon).", "PBEsol+U single point, 2 runs (24 atoms, 4 k-points, spin-polarised): 29 s to 1.7 min each on 4 vCPUs (Intel Xeon).", "PBEsol+U single point (24 atoms, 4 k-points, spin-polarised): 68 s on 16 vCPUs (Intel Xeon).", "PBEsol+U search for the lowest filling of the orbitals (24 atoms, 4 k-points, spin-polarised, light settings): 7.7 min on 4 vCPUs (Intel Xeon).", "Together these used 20 vCPU-hours."]}}